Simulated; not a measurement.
{"material": "amorphous Ge₃₁Sb₃₀Se₂₅Te₁₄", "family": "infrared chalcogenide glasses", "design": {"base": "Ge", "second": "Se", "second_percent": 25, "third": "Te", "third_percent": 14, "fourth": "Sb", "fourth_percent": 30}, "nominal_atomic_percent": {"Ge": 31.0, "Sb": 30.0, "Se": 25.0, "Te": 14.0}, "method": "One cell of this glass, which learned potentials quenched from the melt and DFT then relaxed. One cell's values scatter about the glass's. The melts were cooled under a load, which was chosen to bring six trial glasses near their measured densities. So fast a quench leaves more disorder than a real glass has, and the composition may really crystallise or unmix. VASP then calculated the cells in r²SCAN+rVV10 at one k-point, without spin. A cell counts as relaxed if no force is over 0.15 eV/Å. A learned potential proposes how the ions follow a strain or a field, and directions in which it slides are pinned. That can leave one cell's modulus a fifth too high. The moduli are Voigt's averages, an upper bound. Neighbours are counted within 0.4 Å of the sum of their covalent radii but not across four-membered rings, and their means are over the atoms. The mean bond length averages each kind of bond's median. The formation energy is from the elements' crystals and molecules, whose runs had their own cutoff and k-meshes, with no correction. The electrons' responses are plain r²SCAN's. The spectrum is of independent electrons on a finer mesh, with the empty bands raised by HSE06's shift. Tauc's line is fitted where α is 100,000 to 400,000 per cm. The index is at 1550 nm, from that spectrum alone. The index leaves out the defects' absorption, below the Tauc gap or under 0.25 eV in r²SCAN. A nearly gapless cell's index can be a fifth from the others'.", "check_against_measurements": {"summary": "Against measurements on chalcogenide films and glasses, this method's mean error, and its root-mean-square error in a change, were: density 3% low and 4% (32 cases, and 1 with no value); Young's modulus 14% low and 20% (32 cases); index 7% high and 11% (18 cases); dielectric constant κ 4% high and 24% (8 cases, and 2 with no value); Tauc gap 22% low and 29% (27 cases). Over amorphous materials of all sorts, they were 1% high and 2% for 50 bond lengths, and 1% high and 13% for 53 coordination numbers. Between like materials the Tauc gap did no better than predicting no change. There were too few cases to judge dielectric constant κ. No formation energy or thermal conductivity was compared.", "properties": {"density": {"bar": "met", "least_change_taken_as_resolved": "10%"}, "Young's modulus": {"bar": "missed, with an error in a change of 20%, against a bar of 13% and 44% for predicting no change", "least_change_taken_as_resolved": "22%"}, "refractive index": {"bar": "missed, with an error in a change of 11%, against a bar of 3.5% and 22% for predicting no change", "least_change_taken_as_resolved": "13%"}, "mean bond length": {"bar": "missed, with an error in a change of 2.7% among films, against a bar of 2% and 22% for predicting no change", "least_change_taken_as_resolved": "4%"}, "mean coordination number": {"bar": "missed, with an error in a change of 13% (15% among films), against a bar of 10% and 69% for predicting no change", "least_change_taken_as_resolved": "17%"}}, "failed": {"Tauc gap, between like materials": "an error in a change of 29%, against a bar of 9% and 24% for predicting no change"}}, "atoms_in_the_cell": {"Ge": 31, "Sb": 30, "Se": 25, "Te": 14}, "density_g_per_cm3": 5.4, "youngs_modulus_gpa": 28.532, "mean_coordination": 2.98, "mean_bond_length_angstrom": 2.653, "formation_energy_ev_per_atom": -0.013, "bulk_modulus_gpa": 20.135, "shear_modulus_gpa": 11.288, "failures": [], "structure_from_the_learned_potential": {"cubic_cell_side_angstrom": 14.261, "positions_angstrom": {"Ge": [[4.291, 10.947, 1.487], [2.457, 4.686, 4.79], [10.053, 3.389, 4.362], [0.554, 12.909, 13.864], [2.797, 6.468, 10.473], [7.958, 8.506, 2.542], [2.106, 11.043, 0.151], [6.991, 6.487, 11.379], [10.577, 4.949, 12.137], [5.009, 2.939, 11.124], [3.817, 12.088, 6.241], [7.931, 4.019, 5.577], [10.234, 3.515, 1.875], [0.737, 7.699, 9.769], [6.125, 10.707, 8.935], [8.297, 12.001, 1.809], [13.66, 3.327, 3.472], [4.464, 4.345, 13.111], [3.131, 9.689, 3.258], [2.6, 4.711, 8.728], [6.097, 11.842, 2.916], [7.921, 9.055, 8.432], [6.55, 5.663, 13.71], [3.676, 8.136, 13.296], [6.204, 7.452, 1.182], [4.4, 2.32, 6.555], [5.841, 0.769, 11.986], [2.655, 1.287, 13.604], [12.104, 12.679, 6.433], [13.541, 10.899, 2.63], [11.265, 0.213, 9.296]], "Sb": [[11.292, 5.926, 1.548], [8.764, 5.801, 7.443], [6.44, 3.926, 3.311], [1.057, 9.074, 1.695], [6.53, 0.851, 0.286], [4.485, 8.055, 4.862], [12.453, 2.174, 1.2], [5.393, 13.783, 4.615], [12.641, 2.603, 7.196], [10.864, 11.621, 11.266], [8.022, 3.392, 0.114], [11.137, 6.374, 9.958], [8.996, 2.838, 11.706], [13.613, 10.357, 6.425], [8.993, 8.339, 10.814], [0.355, 13.659, 11.225], [10.359, 7.49, 5.68], [6.825, 9.824, 4.535], [7.449, 13.224, 10.747], [1.002, 2.301, 11.757], [9.334, 10.083, 6.418], [12.176, 4.896, 5.141], [0.697, 10.358, 9.07], [0.244, 5.802, 7.867], [2.688, 12.332, 9.916], [13.722, 7.158, 3.614], [11.271, 14.065, 2.785], [2.918, 2.213, 9.621], [7.973, 14.209, 5.807], [7.066, 4.199, 9.958]], "Se": [[4.109, 2.763, 0.625], [9.515, 12.348, 3.875], [2.443, 10.023, 12.299], [4.475, 6.582, 2.537], [13.376, 10.921, 11.16], [6.038, 11.102, 11.306], [4.205, 2.835, 4.073], [1.319, 0.367, 1.103], [9.207, 9.906, 1.049], [2.304, 13.435, 7.544], [6.375, 13.046, 8.34], [6.941, 2.24, 6.977], [4.308, 4.794, 7.073], [3.95, 13.702, 12.717], [13.366, 14.166, 8.127], [5.637, 9.528, 14.255], [6.623, 7.258, 7.556], [4.862, 7.756, 10.978], [8.742, 13.484, 0.008], [12.06, 9.589, 3.948], [11.027, 1.261, 5.021], [2.236, 11.552, 4.486], [10.147, 2.07, 8.45], [10.312, 12.323, 8.79], [9.095, 6.587, 3.348]], "Te": [[1.073, 4.949, 2.267], [13.195, 7.446, 11.662], [12.448, 11.951, 0.429], [11.444, 0.128, 11.904], [9.606, 6.833, 13.744], [13.686, 13.242, 4.025], [1.389, 7.551, 5.667], [13.307, 3.806, 9.711], [7.696, 1.284, 3.286], [3.947, 9.764, 7.653], [1.015, 2.297, 5.396], [2.056, 5.376, 12.735], [11.707, 9.0, 8.003], [12.789, 4.461, 13.567]]}}, "structure_relaxed_by_dft": {"cubic_cell_side_angstrom": 14.377, "positions_angstrom": {"Ge": [[4.164, 10.823, 1.464], [2.714, 4.94, 4.916], [10.242, 3.43, 4.416], [0.66, 12.975, 14.112], [2.653, 6.491, 10.572], [7.993, 8.554, 2.469], [1.9, 10.887, 0.27], [6.831, 6.601, 11.335], [10.48, 4.954, 12.006], [4.955, 3.007, 11.108], [3.744, 11.999, 6.171], [8.079, 4.038, 5.53], [10.549, 3.392, 1.897], [0.552, 7.789, 9.913], [6.234, 10.848, 8.938], [8.172, 12.111, 1.777], [13.917, 3.536, 3.943], [4.527, 4.398, 13.147], [3.131, 9.389, 3.15], [2.489, 4.761, 8.761], [5.944, 11.843, 2.828], [8.036, 9.171, 8.497], [6.68, 5.711, 13.661], [3.672, 8.139, 13.305], [6.32, 7.47, 1.03], [4.636, 2.426, 6.742], [5.753, 0.832, 11.988], [2.662, 1.369, 13.765], [12.253, 12.885, 6.639], [14.175, 11.484, 2.812], [11.414, 0.184, 9.542]], "Sb": [[11.705, 5.713, 1.222], [8.877, 5.928, 7.304], [6.584, 3.836, 3.287], [1.268, 8.503, 1.471], [6.542, 0.883, 0.172], [4.664, 7.902, 4.689], [13.004, 2.202, 1.799], [5.287, 13.696, 4.645], [12.717, 2.573, 7.369], [10.968, 11.87, 11.736], [8.135, 3.424, 0.083], [11.04, 6.549, 9.95], [8.798, 2.922, 11.637], [13.79, 10.622, 6.415], [8.912, 8.421, 10.946], [0.494, 13.61, 11.397], [10.441, 7.604, 5.45], [6.822, 9.862, 4.457], [7.412, 13.521, 10.711], [0.992, 2.608, 11.921], [9.552, 10.164, 6.533], [12.215, 4.892, 5.571], [0.453, 10.419, 9.249], [0.147, 5.925, 7.902], [2.659, 12.151, 9.917], [13.822, 7.501, 3.628], [11.631, 14.363, 2.99], [2.792, 2.262, 9.699], [8.052, 14.115, 5.552], [6.942, 4.322, 9.863]], "Se": [[4.223, 2.818, 0.573], [9.308, 12.318, 3.906], [2.339, 10.014, 12.449], [4.707, 6.446, 2.446], [13.598, 11.212, 11.501], [6.249, 11.252, 11.323], [4.349, 2.902, 4.236], [1.618, 0.232, 1.225], [9.177, 10.047, 1.026], [2.332, 13.38, 7.552], [6.315, 13.158, 8.309], [7.138, 2.283, 6.937], [4.409, 4.907, 7.335], [3.818, 13.925, 12.648], [13.536, 14.117, 8.482], [5.577, 9.535, 14.262], [6.755, 7.406, 7.504], [4.684, 7.913, 10.895], [8.644, 13.479, 14.259], [12.548, 10.052, 4.03], [10.92, 1.265, 5.277], [2.232, 11.328, 4.332], [10.326, 2.055, 8.586], [10.364, 12.406, 9.213], [9.198, 6.654, 3.205]], "Te": [[1.073, 5.074, 2.492], [13.026, 7.695, 11.699], [12.621, 12.39, 0.623], [11.573, 0.204, 12.175], [9.652, 6.695, 13.819], [13.924, 13.7, 4.514], [1.271, 7.721, 5.763], [13.348, 3.944, 9.845], [7.854, 1.24, 3.169], [4.1, 9.807, 7.645], [1.254, 2.738, 5.835], [1.984, 5.247, 12.897], [11.864, 9.107, 7.874], [12.5, 4.044, 13.405]]}}, "run_times": ["melt and quench on a learned NEP in LAMMPS, and an anneal on PET-MAD-S 1.6, 6 runs (100 atoms): 834 to 1,157 s each on 4 vCPUs (AMD EPYC, Intel Xeon).", "r²SCAN+rVV10 relaxation in VASP, 6 runs (100 atoms): 504 to 1,378 s each on 16 vCPUs (AMD EPYC, Intel Xeon).", "r²SCAN response to a field in VASP, with no result: 4,007 s on 16 vCPUs (Intel Xeon).", "r²SCAN+rVV10 elastic constants in VASP, 6 runs (100 atoms): 630 to 2,066 s each on 16 vCPUs (AMD EPYC, Intel Xeon).", "HSE06 levels in VASP, 4 runs (100 atoms): 175 to 234 s each on 16 vCPUs (AMD EPYC, Intel Xeon).", "r²SCAN optical spectrum in VASP, 4 runs (100 atoms): 401 to 526 s each on 16 vCPUs (AMD EPYC, Intel Xeon).", "r²SCAN response to a field in VASP, 3 runs (100 atoms): 1,900 to 5,016 s each on 16 vCPUs (AMD EPYC, Intel Xeon).", "r²SCAN+rVV10 force constants in VASP, 2 runs (100 atoms): 736 to 824 s each on 16 vCPUs (AMD EPYC, Intel Xeon)."]}